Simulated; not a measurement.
{"material": "ZrTe₃ on InGaAs₂(001)", "family": "metallic compounds on III–V and II–VI semiconductors", "design": {"semiconductor": "InGaAs2", "face": "(001)", "contact": "ZrTe3"}, "name": "ZrTe₃ on InGaAs₂(001)", "semiconductor": "InGaAs2", "semiconductor_face": "(001)", "contact": "ZrTe3", "contact_structure": "relaxed from COD 1559502", "contact_space_group": "P2_1/m", "spin": "none, so any magnetic order is left out", "terminating_element": null, "segregated_element": null, "method": "Periodic cells of alternating semiconductor and contact, each with two interfaces and its own orientation of the contact, which takes the strain. The learned potential PET-MAD chose each cell's endings and arrangement. Our DFT code then relaxed all but the semiconductor's middle in r²SCAN (PAW, 480 eV). A barrier joins r²SCAN's Fermi level to the bulk's HSE06 band edges through the electrostatic potential in that middle, with spin–orbit coupling in the valence edge. It and the interface energy are means of the cell's two interfaces. The interface energy is against the bulk semiconductor and the strained contact, whose strain energy is the learned potential's, at the chemical potentials given, which are in the middle of any range that is left free, and against the pure element for any added atoms. That with no reservoir has each cell at the potentials that favour it least, of those that the two crystals allow with the difference between the two mixed elements held as given. A relaxation has settled once its forces are under 0.12 eV/Å and the next step promises under 0.03 eV, or once they are under 0.35 eV/Å and two steps have gained under 0.03 eV.", "check_against_measurements": {"summary": "This method failed its comparison with measurements on such contacts. Against 47 published barriers of cleanly laid contacts on III–V crystals, nearly all pure metals and two on an antimony-covered face, it was 0.30 eV off (root mean square), and 0.19 eV too low on average. The difference between two contacts on one crystal was 0.22 eV off, which is worse than the 0.17 eV of predicting none, though the difference between two semiconductors under one metal did beat that. These compounds, the ordered alloys and interface energies are unchecked. So these values are this method's, and aren't known to be a real contact's.", "properties": {}}, "notes": ["with one cell, the barrier is that of the arrangement found, and another search could give a different one", "arsenic's chemical potential is against its layers as r²SCAN relaxed them, which lie much further apart than in grey arsenic", "every interface is clean and at 0 K; the search lets the outer 3 to 4 Å of each crystal mix, which for a reactive metal can take up most or all of the contact, as that may be only 11 Å thick", "the search is short and can miss the lowest arrangement, and the barriers have no image lowering or band bending", "the k-mesh is shifted to leave out the zone's centre, so states at a band's very edge aren't sampled; a negative barrier means that the Fermi level lies in the band, and its size is rough", "VASP supplied the band edges' small steps from the k-mesh to the true extrema, and the spin–orbit shift", "the two mixed elements' chemical potentials differ as the energies of formation of InAs and GaAs do, or as nearly as the contact allows", "InGaAs₂ is an ordered crystal, which stands for the alloy with equal parts"], "caution": "Some of these results are doubtful; see the notes after them.", "electron_barrier_eV": 0.01, "hole_barrier_eV": 0.5, "hse06_band_gap_eV": 0.52, "interface_energy_J_per_m2": 0.39, "interface_energy_with_no_reservoir_J_per_m2": 0.46, "values_are": "means over the cells", "cells_without_a_result": 0, "barrier_standard_error_eV": 0.14, "barrier_standard_error_is": "from the 0.14 eV by which such a contact's cells usually scatter", "chemical_potentials_against_the_elements_eV": {"In": -0.36, "Ga": -0.49, "As": -0.36, "Zr": -1.65, "Te": -0.55}, "cells": [{"contact_face": "(001)", "contact_strains_percent": [-1.7, -2.0], "area_angstrom2": 69.0, "formula": "As36Ga16In20Te35Zr12", "electron_barrier_eV": 0.01, "hole_barrier_eV": 0.5, "interface_energy_J_per_m2": 0.39, "rough_electron_barriers_at_the_semiconductors_upper_and_lower_faces_from_the_field_in_its_middle_eV": [-0.06, 0.09], "k_mesh": [4, 2, 1], "largest_force_eV_per_angstrom": 0.113, "relaxation_settled": true, "thickest_mixed_layer_angstrom": 0.3, "contact_atoms": 47, "contact_atoms_over_3.6_angstrom_from_the_semiconductors": 37, "structure_from_the_learned_potential": {"lattice_angstrom": [[4.154, 4.154, 0.0], [-8.308, 8.308, 0.0], [1.046, -0.26, 48.423]], "species": ["Te", "Te", "Te", "Te", "Te", "Te", "Zr", "Zr", "Zr", "As", "As", "Te", "As", "As", "In", "In", "In", "In", "As", "As", "As", "As", "Ga", "Ga", "Ga", "Ga", "As", "As", "As", "As", "In", "In", "In", "In", "As", "As", "As", "As", "Ga", "Ga", "Ga", "Ga", "As", "As", "As", "As", "In", "In", "In", "In", "As", "As", "As", "As", "Ga", "Ga", "Ga", "Ga", "As", "As", "As", "As", "In", "In", "In", "In", "As", "As", "As", "As", "Ga", "Ga", "Ga", "Ga", "As", "As", "As", "As", "In", "In", "In", "In", "Te", "Te", "Te", "Te", "Te", "Te", "Te", "Te", "Te", "Te", "Zr", "Zr", "Zr", "Te", "Te", "Te", "Te", "Te", "Te", "Zr", "Zr", "Zr", "Te", "Te", "Te", "Te", "Te", "Te", "Te", "Te", "Te", "Te", "Te", "Te", "Zr", "Zr", "Zr"], "cartesian_positions_angstrom": [[-3.003, 6.027, -16.191], [-0.171, 3.34, -16.12], [-5.728, 8.857, -16.103], [0.54, 6.768, -15.048], [-2.347, 9.561, -15.02], [3.309, 3.988, -14.969], [-4.325, 7.37, -13.993], [-1.563, 4.808, -13.986], [1.175, 1.977, -13.907], [-2.014, 7.127, -12.549], [-1.033, 2.709, -12.442], [-4.176, 4.941, -12.221], [0.987, 4.059, -12.106], [-6.068, 8.456, -12.172], [2.007, 2.121, -10.398], [2.043, 5.934, -10.245], [-6.108, 6.539, -10.38], [-2.166, 6.364, -10.115], [-4.13, 10.414, -8.847], [-0.014, 6.217, -8.672], [0.005, 1.963, -8.678], [-4.215, 6.315, -8.562], [-0.002, 8.318, -7.256], [-4.157, 8.416, -7.283], [0.031, -0.063, -7.294], [-0.0, 4.081, -7.31], [-2.083, 8.319, -5.934], [-6.222, 8.317, -5.926], [2.085, 4.135, -5.956], [-2.065, 4.151, -5.944], [-2.077, 6.231, -4.323], [-6.231, 6.231, -4.323], [2.077, 2.077, -4.323], [2.077, 6.231, -4.323], [0.0, 6.231, -2.726], [-4.154, 6.231, -2.726], [-4.154, 10.385, -2.726], [0.0, 2.077, -2.726], [0.0, 8.308, -1.363], [-4.154, 8.308, -1.363], [0.0, 0.0, -1.363], [0.0, 4.154, -1.363], [-2.077, 8.308, 0.0], [-6.231, 8.308, 0.0], [2.077, 4.154, 0.0], [-2.077, 4.154, 0.0], [-2.077, 6.231, 1.597], [-6.231, 6.231, 1.597], [2.077, 2.077, 1.597], [2.077, 6.231, 1.597], [0.0, 6.231, 3.195], [-4.154, 6.231, 3.195], [-4.154, 10.385, 3.195], [0.0, 2.077, 3.195], [0.0, 8.308, 4.557], [-4.154, 8.308, 4.557], [0.0, 0.0, 4.557], [0.0, 4.154, 4.557], [-2.077, 8.304, 5.923], [-6.237, 8.3, 5.924], [2.077, 4.15, 5.922], [-2.072, 4.155, 5.924], [2.045, 2.069, 7.518], [-2.052, 2.078, 7.518], [-2.042, 6.233, 7.528], [-2.121, 10.376, 7.528], [-4.158, 6.227, 9.072], [0.048, 6.205, 9.128], [-4.209, 10.402, 9.131], [-0.003, 2.072, 9.154], [-4.091, 4.162, 10.432], [-4.224, 8.29, 10.434], [0.064, 4.142, 10.538], [4.085, 4.156, 10.54], [-2.08, 8.298, 11.669], [-2.017, 4.152, 11.859], [-6.298, 8.294, 11.864], [2.074, 4.147, 12.03], [-1.957, 6.32, 13.328], [-2.21, 10.276, 13.329], [-2.024, 2.168, 13.587], [-6.297, 10.28, 13.59], [-4.158, 6.21, 15.122], [-0.05, 7.178, 15.232], [-4.116, 9.423, 15.231], [-0.008, 2.081, 15.45], [-3.138, 7.353, 18.973], [-5.915, 10.122, 18.973], [-0.32, 4.634, 18.908], [-1.154, 9.346, 18.988], [-3.94, 12.094, 18.97], [1.648, 6.598, 19.032], [-3.535, 9.728, 20.684], [2.01, 4.191, 20.686], [-0.759, 6.966, 20.685], [-5.608, 7.659, 21.858], [-0.062, 2.123, 21.858], [-2.828, 4.893, 21.858], [-2.15, 8.347, 22.917], [-4.92, 11.114, 22.917], [0.62, 5.578, 22.916], [-4.221, 6.273, 24.09], [-6.991, 9.041, 24.092], [-1.45, 3.502, 24.092], [-2.461, 10.794, 25.76], [3.078, 5.256, 25.76], [0.308, 8.025, 25.757], [-4.65, 8.625, 25.851], [0.89, 3.088, 25.85], [-1.88, 5.857, 25.85], [-2.248, 8.273, 29.424], [-4.985, 11.058, 29.421], [0.557, 5.497, 29.425], [-4.406, 6.107, 29.447], [-7.133, 8.917, 29.468], [-1.63, 3.33, 29.45], [-2.626, 10.675, 31.132], [2.954, 5.107, 31.147], [0.124, 7.872, 31.129]]}, "structure_relaxed_in_r2scan": {"lattice_angstrom": [[4.154, 4.154, 0.0], [-8.308, 8.308, 0.0], [0.821, 0.401, 48.667]], "species": ["Te", "Te", "Te", "Te", "Te", "Te", "Zr", "Zr", "Zr", "As", "As", "Te", "As", "As", "In", "In", "In", "In", "As", "As", "As", "As", "Ga", "Ga", "Ga", "Ga", "As", "As", "As", "As", "In", "In", "In", "In", "As", "As", "As", "As", "Ga", "Ga", "Ga", "Ga", "As", "As", "As", "As", "In", "In", "In", "In", "As", "As", "As", "As", "Ga", "Ga", "Ga", "Ga", "As", "As", "As", "As", "In", "In", "In", "In", "As", "As", "As", "As", "Ga", "Ga", "Ga", "Ga", "As", "As", "As", "As", "In", "In", "In", "In", "Te", "Te", "Te", "Te", "Te", "Te", "Te", "Te", "Te", "Te", "Zr", "Zr", "Zr", "Te", "Te", "Te", "Te", "Te", "Te", "Zr", "Zr", "Zr", "Te", "Te", "Te", "Te", "Te", "Te", "Te", "Te", "Te", "Te", "Te", "Te", "Zr", "Zr", "Zr"], "cartesian_positions_angstrom": [[-2.677, 5.405, -16.113], [0.134, 2.644, -16.096], [-5.446, 8.232, -16.05], [0.826, 6.123, -15.035], [-2.046, 8.94, -14.961], [3.606, 3.337, -14.933], [-4.042, 6.765, -13.945], [-1.229, 4.075, -13.935], [1.484, 1.333, -13.822], [-1.741, 6.361, -12.53], [-0.8, 1.879, -12.444], [-3.604, 4.425, -12.204], [1.069, 3.575, -12.155], [-5.803, 7.888, -12.022], [2.072, 1.714, -10.379], [2.036, 5.864, -10.179], [-6.217, 5.893, -10.206], [-2.159, 7.216, -10.049], [-4.214, 10.442, -8.688], [-0.064, 6.235, -8.689], [0.027, 1.968, -8.653], [-4.15, 6.293, -8.611], [0.088, 8.334, -7.288], [-4.199, 8.357, -7.278], [-0.043, -0.025, -7.241], [-0.004, 4.12, -7.334], [-2.058, 8.318, -5.945], [-6.26, 8.308, -5.899], [2.039, 4.154, -5.916], [-2.032, 4.148, -5.916], [-2.077, 6.231, -4.323], [-6.231, 6.231, -4.323], [2.077, 2.077, -4.323], [2.077, 6.231, -4.323], [0.0, 6.231, -2.726], [-4.154, 6.231, -2.726], [-4.154, 10.385, -2.726], [0.0, 2.077, -2.726], [0.0, 8.308, -1.363], [-4.154, 8.308, -1.363], [0.0, 0.0, -1.363], [0.0, 4.154, -1.363], [-2.077, 8.308, 0.0], [-6.231, 8.308, 0.0], [2.077, 4.154, 0.0], [-2.077, 4.154, 0.0], [-2.077, 6.231, 1.597], [-6.231, 6.231, 1.597], [2.077, 2.077, 1.597], [2.077, 6.231, 1.597], [0.0, 6.231, 3.195], [-4.154, 6.231, 3.195], [-4.154, 10.385, 3.195], [0.0, 2.077, 3.195], [0.0, 8.308, 4.557], [-4.154, 8.308, 4.557], [0.0, 0.0, 4.557], [0.0, 4.154, 4.557], [-2.077, 8.308, 5.92], [-6.237, 8.301, 5.92], [2.077, 4.154, 5.918], [-2.072, 4.162, 5.92], [2.051, 2.072, 7.508], [-2.051, 2.082, 7.509], [-2.041, 6.238, 7.523], [-2.117, 10.378, 7.523], [-4.157, 6.232, 9.069], [0.05, 6.217, 9.124], [-4.207, 10.399, 9.126], [0.0, 2.076, 9.144], [-4.092, 4.173, 10.432], [-4.225, 8.289, 10.436], [0.07, 4.149, 10.518], [4.085, 4.159, 10.521], [-2.081, 8.311, 11.67], [-2.011, 4.167, 11.841], [-6.302, 8.297, 11.852], [2.077, 4.153, 12.003], [-1.947, 6.324, 13.323], [-2.222, 10.292, 13.334], [-2.016, 2.173, 13.562], [-6.288, 10.293, 13.576], [-4.154, 6.192, 15.092], [-0.036, 7.176, 15.222], [-4.126, 9.438, 15.226], [-0.004, 2.111, 15.422], [-3.144, 7.31, 19.055], [-5.921, 10.075, 19.054], [-0.37, 4.553, 19.039], [-1.14, 9.305, 19.048], [-3.913, 12.064, 19.04], [1.64, 6.54, 19.056], [-3.531, 9.693, 20.826], [2.013, 4.153, 20.822], [-0.752, 6.923, 20.827], [-5.605, 7.616, 22.001], [-0.064, 2.077, 21.999], [-2.831, 4.847, 22.001], [-2.141, 8.308, 23.017], [-4.913, 11.078, 23.018], [0.63, 5.538, 23.018], [-4.218, 6.231, 24.19], [-6.989, 9.001, 24.191], [-1.448, 3.461, 24.191], [-2.452, 10.767, 25.963], [3.087, 5.229, 25.964], [0.318, 7.998, 25.964], [-4.604, 8.615, 25.973], [0.935, 3.076, 25.976], [-1.834, 5.846, 25.974], [-2.16, 8.291, 29.685], [-4.916, 11.062, 29.658], [0.62, 5.516, 29.688], [-4.323, 6.142, 29.687], [-7.078, 8.916, 29.673], [-1.555, 3.359, 29.691], [-2.549, 10.695, 31.446], [3.019, 5.111, 31.467], [0.212, 7.904, 31.468]]}}], "notes_on_the_results": {"notes": ["at electron barriers under 0.17 eV the Fermi level is inside r²SCAN's own conduction band, whose electrons may hold the barrier up", "the search could add or remove atoms at the chemical potentials given, as if from a reservoir, and the interface energy includes what that gained; had the two crystals been their only source, with pure elements left over or the alloy's proportions shifted, the same cells would give 0.46 J/m², or less if those elements reacted in turn", "along (001) this ordered alloy is a stack of pure planes, and the search tried only three of each face's four endings, so which parent compound's layer meets the contact, and a surplus of up to a plane, may come from that limit or from only a slight preference", "the calculated gap is 0.2 to 0.4 eV narrower than the measured one"]}, "run_times": ["structure search with the learned potential PET-MAD (119 atoms): 545 s on 16 vCPUs (AMD EPYC).", "r²SCAN relaxation in our DFT code (119 atoms): 1,021 s on 16 vCPUs (Intel Xeon).", "r²SCAN single point in our DFT code (119 atoms): 532 s on 16 vCPUs (AMD EPYC)."]}